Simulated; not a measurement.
{"property": "adsorption energy", "adsorbate": "F", "adsorbate_name": "fluorine atom", "adsorbate_formula": "F", "surface": "bare anatase TiO₂(101)", "series": ["Adsorption of single atoms on bare anatase TiO₂(101), changing the element", "Adsorption of the radicals CH3, NH2, OH and F on bare anatase TiO₂(101), changing the element", "Adsorption of F on bare oxides, changing the oxide", "Adsorption of F on bare TiO₂ and SrTiO₃, changing the form and face"], "definition": "The energy of the slab with one adsorbate, less those of the relaxed clean slab and the free adsorbate, so that a negative one means binding. It has no zero-point, thermal or spin–orbit term.", "method": "Plane-wave PAW DFT, with a dipole correction and Gaussian smearing of 0.01 eV, extrapolated to none. r²SCAN+rVV10 relaxed the slabs at a cutoff of 570 eV with the Γ point. rev-vdW-DF2, RPBE-D3, HSE06-D3 and ωB97M-V are self-consistent single points on those structures, at 510 eV (570 for ωB97M-V). D3 is the dftd3 library's, with zero damping for RPBE and Becke–Johnson damping for HSE06. The free adsorbate is in a box, at Γ. The DFT code's cutoffs are the middle of a smooth edge, and its single points have its search for lower electronic states. Its runs with the adsorbate are spin-polarised, with the total moment held.", "slab": "The slab was cut from the bulk crystal, with 4 corrugated layers, of which the lowest is held. Its back is bare and relaxed. Its cell has 96 O and 48 Ti, and one adsorbate on one side, which is 0.86 per nm².", "search": "The learned potential PET-MAD with D3 and another learned potential proposed poses from 128 starts and 32 further moves. DFT took a few steps in 8 trials, and went on to relax 2. The search didn't look for reactions with the surface or for sites beneath it, which may lie lower. Starts were put in contact, so a barrier may lie between the gas and a structure here.", "known_errors": "Against 25 measured energies of small molecules on bare MgO, TiO₂ and ZnO, r²SCAN+rVV10 passed our check. It missed them by 0.12 eV on average (20% of their mean), always binding too strongly, and changes between like cases by 0.08 eV (23%). The other methods' errors in the energies were 9% in rev-vdW-DF2, 17% in RPBE-D3, 24% in HSE06-D3 and 19% in ωB97M-V. None of those adsorbates had F, so this case counts as unchecked. In 76 adsorptions of molecules on silicon and, less often, its oxide and nitride, mostly weak ones, the mean differences from our values corrected to CCSD(T) were 8% (0.05 eV) for r²SCAN+rVV10, 10% for rev-vdW-DF2, 12% for ωB97M-V, 15% for RPBE-D3 and 17% for HSE06-D3. In 70 random cases, two searches that were at least as thorough as this one differed by over 0.05 eV in five (by up to 1.2 eV, or about 50%), and in a sixth only one of them found a minimum with the molecule whole. So a lower structure is missed in a few per cent or more. In 25 cases, 1.3 to 2 times the area moved the energy by 0.02 eV on average (1%), and 0.19 at most. In 27 cases on nine crystalline faces, a slab half as thick again moved it by 0.01 eV on average (1%) and 0.08 at most, but on rutile TiO₂(110) the thickness moved it by up to 0.3 eV (12%).", "adsorption_energy_eV": {"r²SCAN+rVV10": -1.91, "rev-vdW-DF2": -2.05, "RPBE-D3": -1.77, "HSE06-D3": -1.54, "ωB97M-V": -1.6}, "the_same_from_half_of_F2_eV": {"r²SCAN+rVV10": -1.04, "rev-vdW-DF2": -0.87, "RPBE-D3": -0.79, "HSE06-D3": -0.76, "ωB97M-V": -0.78}, "in_r²SCAN+rVV10": {"geometry": {"about": "A bond here is a distance within 0.4 Å of the sum of two covalent radii, or 0.3 Å with H.", "binding": "It is bonded to 1 Ti of the surface.", "bonds_to_the_surface": {"adsorbate F to surface Ti (which had bonds to 5 O)": {"ang": [1.76], "bond_index_ICOBI": [0.94]}}, "height_of_its_lowest_F_over_the_outermost_O_ang": 1.28, "largest_move_in_the_slab_but_for_H_ang": {"Ti": 0.53}, "shortest_distance_to_its_periodic_images_ang": 10.25}, "parts_of_the_energy_eV": {"straining_the_slab": 2.31, "joining_the_two_in_those_shapes": -4.22}, "rVV10's_term_within_the_whole_eV": -0.05, "bader_charges_e": {"net_on_the_adsorbate's_atoms": -0.6, "at_its_closest_bonds_before_and_after": {"surface Ti (which had bonds to 5 O)": [2.29, 2.38]}}, "shift_of_the_vacuum_level_on_adsorption_eV": 0.41, "moments_muB": {"free_adsorbate": 1.0, "clean_slab": 0.0, "slab_with_the_adsorbate": 1.0, "of_which_on_the_adsorbate_by_hirshfeld": 0.0, "largest_on_an_atom_of_the_slab": {"O": 0.78}}, "vibrations": {"about": "Harmonic and unscaled. The slab is fixed but for atoms bonded to the adsorbate (unless 6.5 or more times as heavy as their partner), so some modes are partly the slab's. The zero-point change is with all of it fixed. The adsorbed list has only modes with over 12% of their kinetic energy on the adsorbate. Modes against the surface are rough, and those under 100 cm⁻¹ aren't listed.", "adsorbed_per_cm": [728], "change_of_zero_point_energy_on_adsorption_eV": 0.06}, "other_relaxed_structures": [{"binding": "It is bonded to 2 Ti of the surface. Within the slab 1 Ti–O bond opened and 1 Ti–O bond formed.", "closest_bonds": ["adsorbate F to surface Ti (which had bonds to 5 O), 1.93 Å", "adsorbate F to surface Ti (which had bonds to 6 O), 2.08 Å"], "energy_from_the_same_zero_eV": -1.52}], "structure": {"about": "In Å, from the slab's nearest atom, with z along the outward normal.", "cell_ang": [[11.325, 0.0, 0.0], [0.0, 10.247, 0.0], [0.0, 0.0, 30.0]], "adsorbate": ["F 0.00 -0.64 1.64"], "nearest_atoms_of_the_slab": ["Ti 0.00 0.00 0.00", "O 0.00 1.80 0.35", "O -1.91 -0.34 -0.34", "O 1.91 -0.34 -0.34", "O 0.00 -1.80 -1.01", "O 1.90 -3.37 0.34", "O -1.90 -3.37 0.34", "Ti 1.88 -2.19 -1.07", "Ti -1.88 -2.19 -1.07", "O 0.00 0.97 -1.99"]}}, "orbital_levels_from_the_vacuum_eV": {"about": "A thin slab's edges differ from a thick crystal's, and may be those of either face. An empty level within 1.2 eV of the vacuum is left out.", "r²SCAN+rVV10": {"clean_slab_over_the_whole_zone": {"highest_filled": -7.73, "lowest_empty": -4.96}, "free_adsorbate": {"highest_filled": -10.74, "lowest_empty": -8.07}, "clean_slab_on_the_mesh": {"highest_filled": -7.85, "lowest_empty": -4.96}, "with_the_adsorbate_on_the_mesh": {"highest_filled": -8.25, "lowest_empty": -7.23, "shares_of_those_on_the_adsorbate": [0.0, 0.0]}}, "HSE06": {"clean_slab_over_the_whole_zone": {"highest_filled": -8.46, "lowest_empty": -4.55}, "free_adsorbate": {"highest_filled": -12.13, "lowest_empty": -7.11}, "clean_slab_on_the_mesh": {"highest_filled": -8.58, "lowest_empty": -4.55}, "with_the_adsorbate_on_the_mesh": {"highest_filled": -9.01, "lowest_empty": -6.76, "shares_of_those_on_the_adsorbate": [0.0, 0.0]}}}, "runs_below": "They are those on the slab with its adsorbate, and any that ran out of memory. The references' had like inputs, and are left out with their warnings. The first steps were stopped after six on purpose, which the DFT code can call a failure.", "run_times": ["relaxations with a learned potential, and not DFT, 2 runs (145 atoms): 1 to 9 s each on one shared H100.", "anneals by molecular dynamics, and relaxations with a learned potential, and not DFT (145 atoms): 26 s on one shared H100.", "search for poses with the learned potential PET-MAD-S 1.6.0 and D3 (145 atoms): 511 s on 16 vCPUs (AMD EPYC).", "r²SCAN+rVV10 first steps from several poses in the DFT code, 2 runs (145 atoms): 504 to 521 s each on 8 vCPUs (AMD EPYC).", "r²SCAN+rVV10 forces at displaced structures, for vibrations, in the DFT code (145 atoms): 631 s on 8 vCPUs (AMD EPYC).", "r²SCAN+rVV10 single point, 2 runs (145 atoms): 230 to 332 s each on 8 vCPUs (AMD EPYC).", "rev-vdW-DF2 and RPBE single points (145 atoms): 223 s on 8 vCPUs (AMD EPYC).", "HSE06 single point (145 atoms): 31 s on one H100.", "ωB97M-V single point (145 atoms): 80 s on one H200."]}